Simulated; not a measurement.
{"fragment": "Al(N(CH3)3)", "formula": "AlC3H9N", "face": "Al₃Sc(111)", "about": "Part of a network of reactions for the thermal atomic layer deposition of Al3Sc on itself. The slab was cut from the crystal at rev-vdW-DF2's lattice (a = 4.094 Å), and is 7.3 Å thick, with its lowest 50% of atoms held and Al and Sc outermost. In rev-vdW-DF2 it had the lowest surface energy of 9 endings of 5 low-index faces that aren't polar, each in its smallest cell, at chemical potentials midway between those of the film's equilibria with its two neighbouring solids. In rev-vdW-DF2's tests of this slab with Cl, CO and an adatom, a finer k-mesh than the energies' moved an energy of adsorption by up to 0.03 eV (2.3%), a wider cell (where the site was the same) by 0.04 eV (2.8%), and more held layers by 0.11 eV (7.6%), where the percentages are of those energies' mean size.", "method": "Plane-wave PAW DFT. rev-vdW-DF2 made the structures and vibrations, from starts that learned potentials proposed, and r²SCAN+rVV10, optB88-vdW and RPBE are single points on those structures. optB88-vdW is close kin to rev-vdW-DF2, so their agreement shows little, and RPBE has no dispersion, so it binds large fragments too weakly. A star marks what is adsorbed. Each fragment is alone in its cell on a clean face, where a film that grows is crowded and rough. Energies are electronic, with no zero-point energy unless they say so. The slab is Al48Sc16, with its lowest 32 atoms held, in a cell of 1.16 nm² by 25 Å, with a dipole correction. Its k-mesh is 2×2 shifted for structures and 3×3 shifted for energies, which are extrapolated from a Gaussian smearing of 0.2 eV. Each energy had a search for lower electronic states. rev-vdW-DF2's also tested for a magnet, and the other methods have spin only where it found one. Free molecules and solids were relaxed in rev-vdW-DF2 too, in cells and meshes of their own, and each method has one cutoff for them and the slab. Atoms count as bonded within 1.22 times the sum of their covalent radii plus 0.1 Å, and hollows of different stacking aren't told apart. Wavenumbers are with the slab held still, so by the reduced mass the stretch of a bond to one of its atoms is too low, by up to about half where that atom is much the lighter.", "search": "The learned potential PET-MAD relaxed 112 starts, which were made by docking it at random sites. It then tried 96 changes to the lowest. Another learned potential relaxed 144 more starts. DFT relaxed 3 of the proposed structures.", "known_errors": ["Against 9 binding energies of H, O and small molecules on Ru, Rh and Ir, derived from measurements, the mean absolute error was 0.33 eV (29% of the mean size) in rev-vdW-DF2, 0.49 (43%) in r²SCAN+rVV10, 0.33 (29%) in optB88-vdW and 0.29 (25%) in RPBE. In rev-vdW-DF2, all of them were too strong. RPBE's error is mostly that of NH₃ and two alkanes, which it binds too weakly or not at all. In rev-vdW-DF2, 7 differences between them of over 0.2 eV (0.61 on average) were 25% off, and 100% had the right sign. So rev-vdW-DF2 missed our pass mark (0.2 eV and 25%, with differences under 50% off and 85% right in sign). Trends between faces are barely tested. No measured case had a halogen, a precursor or a large ligand, or was on Mo or a compound.", "In all 26 whole reactions that were checked against tabulated enthalpies (of metal halides, carbonyls and RuO₄), all four methods put the way from the gaseous precursor to the film too far uphill, by a mean 1.6 to 1.9 eV a molecule (47% to 57% of the mean size). Their spread doesn't show this error, and how it's shared among the steps is unknown.", "A random 75 early fragments were searched again, about three times as hard and from another seed. In rev-vdW-DF2 that found a state over 0.1 eV lower (3% of a mean formation energy) in 6 of them, by at most 0.8 eV. The larger ones among them had had about 50 to 65 starts on PET-MAD, where later ones have 112."], "formation_energy_eV": {"reaction": "Al(solid) + 3 CH4(g) + NH3(g) → Al(N(CH3)3)* + 3 H2(g)", "rev-vdW-DF2": 1.62, "r²SCAN+rVV10": 1.74, "optB88-vdW": 1.49, "RPBE": 2.84, "range": "1.35 eV, 70% of their mean size (0.25 eV without RPBE)", "signs": "agree"}, "in_rev-vdW-DF2": {"bonded": "Al to 3 Al", "bonds_to_the_slab_Å": {"Al1–Al(s)": [2.52, 2.52, 2.53]}, "own_bonds_Å": {"Al1–N6": 2.08, "C2–N6": 1.48, "N6–C7": 1.48, "N6–C11": 1.48}, "bader_charge_e": "not given, as its basins were doubtful", "work_function_eV": {"clean": 4.43, "with_it": 2.9}, "largest_move_of_a_slab_atom_Å": 0.36, "wavenumbers_cm-1": "29 34 42 114 162 164 243 258 262 287 288 345 409 410 485 790 982 983 1036 1077 1078 1209 1230 1231 1387 1388 1422 1427 1431 1432 1450 1450 1462 2919 2919 2924 3000 3001 3002 3028 3029 3030", "structure_Å": "Al1 0.00 0.00 1.35; C2 1.25 -0.67 3.90; H3 1.28 -0.68 5.00; H4 1.28 -1.69 3.51; H5 2.12 -0.12 3.51; N6 0.00 -0.01 3.43; C7 -0.04 1.40 3.91; H8 -0.04 1.42 5.01; H9 0.83 1.94 3.53; H10 -0.96 1.88 3.53; C11 -1.18 -0.75 3.91; H12 -1.15 -1.78 3.52; H13 -2.09 -0.27 3.53; H14 -1.20 -0.78 5.01; Al(s) -0.02 -2.02 -0.15; Al(s) -1.77 1.02 -0.14; Al(s) 1.73 1.03 -0.15"}, "run_times": ["a search for a fragment's poses with the learned potential PET-MAD (78 atoms): 579 s on 16 vCPUs (AMD EPYC).", "relaxations with a learned potential, and not DFT (78 atoms): 32 s on one shared H100.", "rev-vdW-DF2 relaxation of a slab, 4 runs (64 to 78 atoms): 17 to 240 s each on 16 vCPUs (AMD EPYC, Intel Xeon).", "rev-vdW-DF2 single point on a slab, with a search for lower electronic states, 3 runs (64 to 78 atoms): 14 to 175 s each on 16 vCPUs (AMD EPYC).", "r²SCAN+rVV10 single point on a slab, with a search for lower electronic states, 2 runs (64 to 78 atoms): 59 to 128 s each on 16 vCPUs (AMD EPYC).", "optB88-vdW single point on a slab, with a search for lower electronic states, 2 runs (64 to 78 atoms): 23 to 42 s each on 16 vCPUs (AMD EPYC, Intel Xeon).", "RPBE single point on a slab, with a search for lower electronic states, 2 runs (64 to 78 atoms): 12 to 33 s each on 16 vCPUs (AMD EPYC).", "rev-vdW-DF2 force constants of an adsorbate by finite differences in the DFT code, 3 runs (78 atoms): 264 to 473 s each on 16 vCPUs (AMD EPYC)."]}